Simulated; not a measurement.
{"formula": "Na3Sb", "space_group": "P6_3/mmc", "property": "relaxed structure and ground state", "method": {"name": "optB88-vdW", "program": "VASP 6.6.1", "in_general": "The crystal is relaxed with density functional theory in VASP, a plane-wave PAW code, using optB88-vdW, a nonlocal van der Waals functional, with spin. DFT starts from a learned potential's guess (PET-MAD or PET-OMat) where that lies near the starting structure, and from the starting structure too where the guess goes far. A few collinear magnetic orders are tried wherever a moment survives, and the relaxation keeps the starting symmetry unless such an order lowers it. All this is at 0 K, for perfectly ordered crystals, without zero-point energy, spin–orbit coupling or a Hubbard U. VASP gives the energies, forces and stresses, and our own optimiser moves the atoms and the cell, with the stress corrected for the finite cutoff."}, "structure": {"cell": {"a": 5.323, "c": 9.458}, "sites": [["Na", "2b", 0, 0, 0.25], ["Na", "4f", "1/3", "2/3", 0.5826], ["Sb", "2c", "1/3", "2/3", 0.25]], "relaxed_in": "optB88-vdW", "starting_structure": "a measured one from the Crystallography Open Database", "before_relaxation": {"space_group": "P6_3/mmc", "cell": {"a": 5.355, "c": 9.496}, "sites": [["Na", "2b", 0, 0, 0.25], ["Na", "4f", "1/3", "2/3", 0.583], ["Sb", "2c", "1/3", "2/3", 0.25]]}}, "values": {"volume_Å3_per_atom": 29.01, "density_g_per_cm3": 2.73, "formation_energy_eV_per_atom": -0.505, "band_gap_eV": 0.5, "least_direct_gap_eV": 0.5, "magnetic_order": "none"}, "measured": ["Measured at an unlisted temperature: a = 5.355 Å and c = 9.496 Å (Zeitschrift für Physikalische Chemie, Abteilung B: Chemie der Elementarprozesse, Aufbau der Materie 37, 323, 1937; COD 1010292). Cells that old were often given in kX units, and so may be 0.2% too short. The relaxed volume is 1.6% smaller. In the measured cell, the relaxed fractional coordinates put every atom within 0.01 Å of its measured place."], "notes_on_the_results": {"notes": ["Relaxed Na₃Sb: space group P6_3/mmc, 8 atoms in the primitive cell, 29.01 Å³ per atom, 2.73 g/cm³", "Neighbours: Na1 has 3 Sb at 3.07 Å and 6 Na at 3.46 Å. Na2 has 4 Sb (1 at 3.15 and 3 at 3.46 Å) and 7 Na (1 at 3.17, 3 at 3.45 and 3 at 3.46 Å). Sb has 11 Na (3 at 3.07, 2 at 3.15 and 6 at 3.46 Å).", "Formation energy: −0.505 eV per atom, from bcc Na (space group Im-3m) and rhombohedral Sb (space group R-3m).", "Magnetism: no moments survive from a start with parallel spins.", "Band gap (optB88-vdW): 0.50 eV, direct, at Γ."]}, "run_times": {"this_calculation": ["VASP, optB88-vdW single point, 2 runs (8 atoms): 40 s (32 k-points, spin-polarised, light settings) and 51 s (144 k-points) on 16 vCPUs.", "The learned potential PET-OMat, finite-difference Hessian to precondition DFT's relaxation (8 atoms): 12 s on 4 vCPUs (AMD EPYC).", "VASP, optB88-vdW relaxation (8 atoms, 75 k-points, 3 steps): 82 s on 16 vCPUs (Intel Xeon).", "VASP, optB88-vdW single point with band energies (8 atoms, 144 k-points, bands at 67 k-points): 99 s on 16 vCPUs (Intel Xeon).", "Together these used 73 vCPU-minutes."]}}